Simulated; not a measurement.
{"formula": "NaTaS2", "space_group": "P6_3/mmc", "property": "effective masses", "method": {"name": "r²SCAN without spin–orbit coupling or phonons, as the bare bands' conductivity masses, averaged over each edge's carriers at 300 K", "program": "The DFT code and BoltzTraP2 26.3.1", "known_error": "In our tests against HSE06 with spin–orbit coupling, r²SCAN's mean masses were 8% off for the electrons of 12 semiconductors and 13% off for the holes of nine, which were mostly too light."}, "notes": ["A carrier's mass is the harmonic mean over directions.", "The distance to the next band is the least at one k-point, among the states within 0.1 eV of the edge.", "Coordinates of k are in the reciprocal axes of the conventional cell."], "values": {"electron_mass_mₑ": 0.55, "electron_masses_by_direction_mₑ": {"in the ab plane": 0.71, "along c": 0.38}, "electron_density_of_states_mass_mₑ": 1.9, "effective_density_of_conduction_states_at_300_K_per_cm3": 6.5e+19, "conduction_bottom_at": "near k = (0.15, 0.14, 0)", "distance_to_the_next_conduction_band_eV": 0.71, "hole_mass_mₑ": 0.62, "hole_masses_by_direction_mₑ": {"in the ab plane": 0.78, "along c": 0.44}, "hole_density_of_states_mass_mₑ": 0.64, "effective_density_of_valence_states_at_300_K_per_cm3": 1.3e+19, "valence_top_at": "Γ", "distance_to_the_next_valence_band_eV": 0.72}, "structure": {"cell": {"a": 3.391, "c": 14.186}, "sites": [["Na", "2a", 0, 0, 0], ["Ta", "2b", 0, 0, 0.25], ["S", "4f", "1/3", "2/3", 0.1405]], "relaxed_in": "r²SCAN", "starting_structure": "a calculated one from the Alexandria database"}, "ground_state": {"method": "r²SCAN", "program": "dft", "energy_above_hull_meV_per_atom": 0, "magnetic_order": "none"}, "notes_on_the_results": {"notes": ["The remaining notes are on the crystal's structure and ground state.", "At its size, the gap in r²SCAN is typically 20 to 40% too narrow, by our tests, and can be under half the real one."]}, "run_times": {"this_property": ["r²SCAN single point with band energies, 4 runs (8 atoms, 243 k-points): from 5 s (bands at 1 k-point) to 10 s (bands at 70 k-points) on 4 vCPUs (Intel Xeon), summing to 33 s.", "r²SCAN single point with band energies, 3 runs (8 atoms, 243 k-points): from 6 s (bands at 241 k-points) to 13 s (bands at 320 k-points) on 16 vCPUs (AMD EPYC), summing to 25 s.", "BoltzTraP2, band interpolation and Boltzmann transport (8 atoms, 4 bands, 464 irreducible k-points): 22 s on 4 vCPUs (Intel Xeon).", "Together these used 10 vCPU-minutes."]}}